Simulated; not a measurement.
{"material": "amorphous As₄₉Ge₂₁Te₂₀S₁₀", "nominal_atomic_percent": {"As": 49.0, "Ge": 21.0, "S": 10.0, "Te": 20.0}, "how_its_cells_were_made": "A learned potential (a NEP) cooled 6 melts of about 100 atoms (starting temperature 1200 K) at 0.7 K/ps, under 0.3 GPa, and another, PET-MAD, annealed them. VASP, in r²SCAN+rVV10 without spin, then relaxed each glass's atoms and volume at 0 K. The melts were cooled under a load, which was chosen to bring six trial glasses near their measured densities. So fast a quench leaves more disorder than a real glass has, and the composition may really crystallise or unmix.", "cell": "Number 2 of 6. One cell's values scatter about the glass's.", "atoms_in_the_cell": {"As": 50, "Ge": 21, "S": 10, "Te": 20}, "structure": {"method": "A learned potential's quench, last relaxed in r²SCAN+rVV10 by our DFT code.", "cubic_cell_side_angstrom": 14.01, "positions_angstrom": {"As": [[3.7, 12.29, 3.42], [7.19, 13.5, 4.56], [0.7, 1.85, 10.79], [0.31, 9.16, 10.16], [10.75, 1.29, 8.83], [6.38, 10.54, 6.55], [1.67, 12.45, 7.09], [5.77, 12.96, 6.51], [2.41, 2.18, 0.54], [11.43, 7.25, 13.52], [13.67, 12.52, 8.58], [8.14, 8.65, 9.52], [5.3, 2.16, 3.05], [0.87, 5.29, 1.45], [7.59, 5.74, 12.1], [7.61, 11.37, 12.84], [4.53, 3.37, 0.98], [7.1, 6.79, 6.0], [11.46, 6.32, 11.21], [8.57, 4.85, 6.12], [4.89, 3.6, 5.01], [9.24, 4.59, 13.54], [10.6, 8.89, 4.21], [12.08, 10.82, 4.68], [8.32, 11.32, 4.7], [11.06, 10.34, 11.13], [12.68, 0.44, 5.4], [2.75, 0.06, 8.57], [13.01, 10.81, 2.35], [9.78, 11.65, 1.55], [12.58, 5.72, 5.07], [6.41, 11.9, 10.76], [10.94, 9.51, 1.77], [0.55, 9.18, 12.66], [1.05, 13.4, 10.5], [7.67, 2.72, 13.92], [0.99, 13.6, 4.95], [12.97, 0.69, 7.83], [4.41, 12.79, 11.92], [6.87, 2.96, 6.34], [10.43, 2.92, 12.14], [1.62, 7.12, 9.79], [9.54, 0.41, 6.74], [4.7, 9.61, 8.52], [13.62, 0.96, 13.69], [10.39, 12.44, 3.88], [9.62, 1.24, 13.8], [5.62, 3.68, 8.32], [12.16, 9.68, 13.2], [7.61, 13.67, 8.12]], "Ge": [[2.89, 2.19, 12.04], [9.14, 6.55, 10.35], [3.24, 14.0, 1.38], [7.51, 3.03, 2.34], [3.37, 5.52, 1.38], [5.71, 6.2, 7.97], [8.79, 9.57, 11.69], [2.75, 10.7, 1.74], [2.84, 8.11, 7.88], [6.01, 12.49, 2.59], [0.64, 2.66, 3.55], [5.87, 5.64, 4.15], [13.38, 7.25, 6.84], [10.78, 2.08, 1.79], [12.01, 8.37, 10.05], [12.52, 3.21, 13.41], [7.66, 10.69, 2.41], [13.94, 6.98, 13.76], [5.79, 7.83, 10.0], [6.37, 8.52, 2.48], [9.13, 4.81, 8.57]], "S": [[11.94, 3.99, 1.45], [2.11, 1.51, 5.1], [7.43, 5.29, 2.56], [0.27, 5.92, 8.45], [12.8, 2.61, 5.02], [4.03, 6.67, 3.22], [9.31, 2.2, 3.47], [4.56, 0.89, 11.13], [3.69, 6.28, 6.92], [12.04, 7.27, 3.49]], "Te": [[8.08, 7.88, 13.59], [11.52, 3.77, 8.42], [4.1, 4.41, 11.45], [9.65, 12.04, 7.82], [12.41, 13.38, 12.05], [1.03, 9.16, 6.33], [1.35, 2.25, 8.23], [11.07, 8.13, 7.66], [3.14, 11.04, 10.11], [1.09, 5.4, 4.28], [1.68, 12.34, 0.06], [0.87, 8.99, 2.47], [4.72, 9.48, 0.49], [8.37, 13.43, 11.48], [5.75, 13.96, 0.43], [3.97, 6.84, 13.16], [7.64, 3.07, 9.85], [0.46, 4.73, 12.45], [12.64, 0.24, 2.03], [4.8, 9.75, 4.6]]}}, "density": {"method": "The volume that VASP's r²SCAN+rVV10 gave after the learned potential's quench.", "known_error": "It was about 4% under the measured density in 32 chalcogenide glasses and films.", "g_per_cm3": 4.92}, "thermal_conductivity": {"method": "Calculated by the harmonic theory of Allen and Feldman, in r²SCAN+rVV10 without spin, by our plane-wave PAW DFT code. That relaxed the cell's atoms again at its volume, to 0.003 eV/Å, and found its force constants by perturbation theory, at 300 eV and Γ. They were interpolated to 4×4×4 wavevectors. The long-ranged forces of the Born charges are left out in this cell, where the filled and empty levels at that k-point, which may be a defect's, lie within 0.5 eV, and the levels there are smeared by 0.05 eV. A mode's diffusivity sums its couplings to the others by the heat flux, and we gave that sum's delta function a Gaussian's standard deviation of 0.45 meV, which is four spacings of the lower half of the modes. The modes have Bose–Einstein statistics, and the structure is frozen at every temperature. Anharmonicity, the long free paths of sound waves, any electrons' heat and a film's interfaces are left out.", "known_error": "It usually reads low, and it failed its check on changes. For about 35 chalcogenide glasses and films at room temperature, it gave a median of about 0.75 of the measured value, and 0.6 to 1.15 for eight in ten. Most bulk selenides read about 0.7, as did Ge₂Sb₂Te₅, the best-measured film, while one laboratory's films and two Te-rich glasses mostly read high. It followed the changes among bulk Ge–Ga–Se glasses, but among like tellurides it did worse than assuming none. Other temperatures are unchecked, and many such glasses soften or crystallise below 600 K.", "at_300_k_w_per_m_k": 0.155, "along_x_y_and_z_at_300_k_w_per_m_k": [0.174, 0.131, 0.16], "by_temperature_w_per_m_k": {"100 K": 0.14, "150 K": 0.148, "200 K": 0.152, "250 K": 0.154, "300 K": 0.155, "400 K": 0.156, "500 K": 0.156, "600 K": 0.157}}, "run_times": ["r²SCAN+rVV10 relaxation, perturbation theory and Allen–Feldman sums in our DFT code (101 atoms): 854 s on 16 vCPUs (AMD EPYC)."]}